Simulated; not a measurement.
{"formula": "MgCd4Se5", "space_group": "I-4", "property": "dielectric response", "method": {"name": "r²SCAN perturbation theory for the field, and r²SCAN+rVV10 finite displacements for the vibrations, at 0 K", "program": "dft", "known_error": "In our tests against measurements, in r²SCAN, electronic permittivities of main-group and closed-shell compounds were typically 4% too high (65 crystals), and static ones under 20 were 4% off (85, mostly measured at room temperature)."}, "notes": ["In our tests on crystals that have gaps under 1.5 eV and no Pb or Bi, the electronic permittivity was up to 40% off.", "The indices and the reflectance, at normal incidence, hold well below the gap and above the vibrations, and the polarisability is by Clausius and Mossotti's relation. A single permittivity is a mean over directions, and the single index and the reflectance follow from the mean electronic permittivity. The principal indices are listed lowest first, and the birefringence is their spread.", "Tensors have x along a and y in the plane of a and b, and a Born tensor is that of the atom at its site's listed position, with a row for each direction of the field. An element's sites are numbered in the structure's order.", "The listed frequencies are harmonic, at Γ and transverse, with each degenerate set given once. Stability away from Γ wasn't calculated.", "The static permittivity is for a cell that keeps its shape, so it leaves out any part from a piezoelectric strain.", "The remaining notes are on the crystal's structure and ground state.", "The gap in r²SCAN+rVV10 is typically 20 to 30% too narrow, by our tests."], "caution": "Some of these results are doubtful; see the notes after them.", "structure": {"cell": {"a": 9.589, "c": 6.065}, "sites": [["Mg", "2a", 0, 0, 0], ["Cd", "8g", 0.1003, 0.2984, 0.5008], ["Se", "2c", 0, 0.5, 0.25], ["Se", "8g", 0.0973, 0.8044, 0.757]], "relaxed_in": "r²SCAN+rVV10", "starting_structure": "a calculated one, made by putting other elements into a structure from the Materials Project or the Crystallography Open Database and relaxing it with the learned potential PET-OMat"}, "values": {"static_permittivity": 9.01, "electronic_permittivity": 5.87, "ionic_permittivity": 3.13, "refractive_index": 2.42, "principal_refractive_indices": [2.422, 2.423, 2.423], "birefringence": 0.001, "reflectance_below_the_gap": 0.173, "electronic_polarisability_Å3_per_formula_unit": 41.2, "static_permittivity_tensor": [[9.01, 0, 0], [0, 9.01, 0], [0, 0, 9.0]], "electronic_permittivity_tensor": [[5.87, 0, 0], [0, 5.87, 0], [0, 0, 5.87]], "born_charges_e": [{"site": "Mg", "mean": 1.92, "tensor": [[1.91, -0.01, 0], [0.01, 1.91, 0], [0, 0, 1.92]]}, {"site": "Cd", "mean": 2.2, "tensor": [[2.22, -0.04, -0.13], [-0.04, 2.18, -0.03], [0.17, 0, 2.2]]}, {"site": "Se1", "mean": -2.15, "tensor": [[-2.16, 0, 0], [0, -2.16, 0], [0, 0, -2.13]]}, {"site": "Se2", "mean": -2.14, "tensor": [[-2.14, -0.02, 0], [-0.01, -2.15, 0.03], [0.02, 0.03, -2.15]]}], "infrared_active_frequencies_cm-1": [47, 53, 66, 75, 142, 142, 171, 172, 173, 176, 189, 190, 282, 282], "permittivity_that_each_adds": [0.0, 0.02, 0.09, 0.06, 0.15, 0.29, 1.1, 0.24, 0.4, 0.26, 0.03, 0.02, 0.16, 0.32], "other_optical_frequencies_cm-1": [48, 58, 124, 172, 181, 193], "highest_polar_longitudinal_frequency_cm-1": 296}, "ground_state": {"method": "r²SCAN+rVV10", "program": "dft", "energy_above_hull_meV_per_atom": 6, "magnetic_order": "none"}, "notes_on_the_results": {"notes": ["The least direct gap is only 1.45 eV in r²SCAN, whose gaps are usually too narrow, so the electronic permittivity and the figures that follow from it may be too large. In our tests r²SCAN's ε∞ was 7% above measurement in GaAs, but 29% in Cu₂O, whose band edge has d states.", "Of the 3.13 that the ions add to the mean permittivity, 1.10 comes from the vibration at 171 cm⁻¹ (kinetic energy 73% Se and 27% Cd), 0.40 from that at 173 cm⁻¹ (67% Se and 32% Cd) and 0.32 from that at 282 cm⁻¹ (81% Mg and 18% Se). The lowest vibration that adds 0.1 or more is at 142 cm⁻¹ (51% Cd and 42% Se), and adds 0.15. The polar vibrations' mean frequency, weighted by what each adds and taken over inverse squares, is 155 cm⁻¹. That leaves out those under 66 cm⁻¹, which together add only 0.02.", "The lowest optical vibration's kinetic energy is 73% Cd and 27% Se, and the highest one's 81% Mg and 18% Se."]}, "run_times": {"this_property": ["r²SCAN+rVV10 finite-difference Γ-point phonons with their ground state (10 atoms, 96 k-points): 2.1 min on 16 vCPUs (AMD EPYC).", "r²SCAN DFPT permittivity and Born charges with their ground state (10 atoms, 96 k-points, 8×8×8 k-mesh for the density and further k-points of its own for the field's response): 1.8 min on 16 vCPUs (AMD EPYC).", "Together these used 61 vCPU-minutes."]}}